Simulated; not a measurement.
{"formula": "Rb3Ho2BiS6", "space_group": "C2/m", "property": "refractive index and optical absorption", "method": {"name": "r²SCAN+rVV10 by independent particles, moved to HSE06's gap, without excitons, local fields, phonons or spin–orbit coupling", "program": "our DFT code", "known_error": "We have no test with 4f electrons held in the core, and in our tests on 54 other crystals with direct gaps over 1.2 eV, it missed the refractive index measured below the gap by 3% on average."}, "notes": ["The onsets share the error of HSE06's gap. In our tests on 56 compounds of Tl, Pb or Bi, HSE06 without spin–orbit coupling missed the measured gap by 0.5 eV on average, and was usually too wide.", "Coordinates of k are in the reciprocal axes of the conventional cell.", "The remaining notes are on the crystal's structure and ground state.", "Ho is calculated as trivalent, with its 4f electrons held in the core, so their moment and levels are left out. Its PAW file is pslibrary's, regenerated with an added f projector that was set by agreement with VASP.", "Without spin–orbit coupling, the gap in r²SCAN+rVV10 of a compound of Pb, Bi or Po can be far wider than the real one, as it is in PbTe and Bi₂Te₃."], "structure": {"cell": {"a": 7.037, "b": 12.185, "c": 7.953, "beta": 107.15}, "sites": [["Rb", "2a", 0, 0, 0], ["Rb", "4g", 0, 0.3364, 0], ["Ho", "4h", 0, 0.167, 0.5], ["Bi", "2d", 0, 0.5, 0.5], ["S", "4i", 0.2219, 0, 0.6948], ["S", "8j", 0.2369, 0.3285, 0.696]], "relaxed_in": "r²SCAN+rVV10", "starting_structure": "a calculated one from the Alexandria database"}, "values": {"refractive_index_at_long_wavelengths": 2.31, "electronic_permittivity": 5.33, "refractive_index_at_589_nm": 2.44, "refractive_index_at_589_nm_by_polarisation": {"perpendicular to the ab plane": 2.32, "along b": 2.49, "along a": 2.5}, "birefringence_at_long_wavelengths": 0.137, "birefringence_at_589_nm": 0.173, "abbe_number": 14, "onset_of_direct_absorption_at_1_per_μm_eV": 3.88, "onset_above_band_gap_eV": 0.37, "onset_of_direct_absorption_at_10_per_μm_eV": 4.01, "direct_absorption_at_589_nm_per_μm": 0, "efficiency_of_an_ideal_solar_cell_0.5_μm_thick_by_direct_absorption_percent": 0.1}, "ground_state": {"method": "r²SCAN+rVV10", "program": "our DFT code", "energy_above_hull_meV_per_atom": 0, "magnetic_order_without_4f_moments": "none"}, "notes_on_the_results": {"notes": ["Every transition is moved up by 0.54 eV, which makes the least direct gap 3.87 eV, as in HSE06. The band gap in HSE06 is 3.51 eV, and without phonons nothing is absorbed between the two.", "The transition across r²SCAN+rVV10's least direct gap, at a point near k = (0.37, 0.37, −0.42), is weak: its Kane energy 2|p|²/m is 0.52 eV, as a mean over polarisations. The first transition at that point whose mean Kane energy is 1 eV or more lies 0.65 eV higher.", "Some polarisation reaches 1 per μm at 3.87 eV, and at 3.96 eV all of them do, a spread of 0.09 eV. The first polarisation lies along a and the last nearly perpendicular to the ab plane, 86° apart.", "Up to 11 eV, the mean ε₂, smoothed by 0.1 eV, has peaks of 12 at 4.9 eV, 6.0 at 7.3 eV and 5.0 at 8.4 eV.", "With Bi, spin–orbit coupling could lower the edge by anything from almost nothing to about 1.2 eV, and no value from this spectrum is corrected for that. If p, d or f levels of Bi form a band edge, spin–orbit coupling mixes them, which can brighten a weak or forbidden transition, though not one that parity forbids, and can shrink the spread between polarisations. The 4f electrons of Ho are held in the core, so every transition from or to them is missing, and the real crystal can absorb light below these onsets."]}, "run_times": {"this_property": ["Our DFT code, HSE06 single point with band energies (12 atoms, 30 k-points, bands at 7 k-points): 3.5 min on 16 vCPUs (Intel Xeon).", "Our DFT code, r²SCAN+rVV10 single point with independent-particle optics (12 atoms, 60 k-points, 30-point k-mesh for the optics, 119 bands, k·p interpolation between the k-points): 2.8 min on 4 vCPUs (Intel Xeon).", "Our DFT code, r²SCAN+rVV10 single point with independent-particle optics (12 atoms, 60 k-points, 1 k-point for the optics, 36 empty bands): 85 s on 4 vCPUs (Intel Xeon).", "Together these used 73 vCPU-minutes."]}}